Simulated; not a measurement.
{"formula": "K2NpBr2Cl4", "space_group": "C2/m", "property": "effective masses", "method": {"name": "r²SCAN+rVV10 without spin–orbit coupling or phonons, as the bare bands' conductivity masses, averaged over each edge's carriers at 300 K", "program": "The DFT code and BoltzTraP2 26.3.1"}, "notes": ["A carrier's mass is the harmonic mean over directions.", "The distance to the next band is the least at one k-point, among the states within 0.1 eV of the edge.", "A density-of-states mass is that of one band with both spins which would hold as many carriers.", "The moments are held in their order, which a real crystal may have lost at 300 K. Another order, even of nearly the same energy, can halve or double a heavy mass.", "In reality an actinide's 5f bands are much changed by spin–orbit coupling and by correlation, which are left out, so the figures for any edge that is made of them are only a rough guide.", "Coordinates of k are in the reciprocal axes of the conventional cell.", "The remaining notes are on the crystal's structure and ground state.", "A partly filled 5f shell has several states in r²SCAN, and a calculation can end in one that is up to 0.1 eV per atom above the lowest, with another gap and another ranking of the magnetic orders. An order of the 5f electrons can distort a crystal far more here than it really does: in our tests it strained a cubic one by 3.5%.", "The ground state's moments on neptunium are the spins alone, without the orbital moments that spin–orbit coupling brings. The real moments on neptunium, and their order, may be quite different, or they may vanish.", "r²SCAN puts the filled 5f levels of neptunium too high and the empty ones too low, so the real gap may be much wider than r²SCAN's, as it was by 1.5 to 2 eV in our tests of three dioxides.", "With spin–orbit coupling a gap in r²SCAN+rVV10 is usually too narrow, so it needn't be nearer the real one than the gap without.", "r²SCAN+rVV10 can choose the wrong magnetic order, or give one to a crystal that really has none."], "caution": "Some of these results are doubtful; see the notes after them.", "values": {"electron_mass_mₑ": 11, "electron_masses_by_direction_mₑ": {"at 19° from the normal to the bc plane": 6.8, "along b": 12, "at 19° from c": 18}, "electron_density_of_states_mass_mₑ": 7.6, "effective_density_of_conduction_states_at_300_K_per_cm3": 5.3e+20, "conduction_bottom_at": "zone-boundary point k = (0, 0, 0.5)", "distance_to_the_next_conduction_band_of_its_spin_eV": 0.01, "distance_to_the_conduction_bottom_of_the_other_spin_eV": 0.54, "hole_mass_mₑ": 16, "hole_masses_by_direction_mₑ": {"along b": 12, "at 6° from a": 14, "at 6° from the normal to the ab plane": 28}, "hole_density_of_states_mass_mₑ": 11, "effective_density_of_valence_states_at_300_K_per_cm3": 8.6e+20, "valence_top_at": "zone-boundary point k = (0, 0, 0.5)", "distance_to_the_next_valence_band_of_its_spin_eV": 0.0, "distance_to_the_valence_top_of_the_other_spin_eV": 0.97}, "structure": {"cell": {"a": 12.799, "b": 7.18, "c": 7.429, "beta": 124.75}, "sites": [["K", "4i", 0.2419, 0, 0.7104], ["Np", "2a", 0, 0, 0], ["Br", "4i", 0.2553, 0, 0.1635], ["Cl", "8j", 0.0475, 0.2514, 0.2895]], "relaxed_in": "r²SCAN+rVV10", "starting_structure": "a calculated one from the Alexandria database"}, "ground_state": {"method": "r²SCAN+rVV10", "program": "dft", "energy_above_hull_meV_per_atom": 12, "magnetic_order": "ferromagnetic", "kind_of_order_is_decided_in_this_method": false}, "notes_on_the_results": {"notes": ["The gap of these bands, 1.73 eV, is well under HSE06's, 3.39, so their edges may be other states than the real ones, or have other shapes.", "The remaining notes are on the crystal's structure and ground state.", "The crystal's relaxation began in space group I4/mmm with 9 atoms in the primitive cell, and didn't keep that symmetry.", "The magnetic order is undecided, since the lowest states are too close to rank with confidence."], "on_the_method": {"known_error": "We have no test on magnets or on bands as narrow as its electrons' and holes', whose masses depend strongly on the functional, and whose real carriers often hop as small polarons."}}, "run_times": {"this_property": ["r²SCAN+rVV10 single point with band energies, 5 runs (9 atoms, 144 k-points, spin-polarised): from 47 s (bands at 61 k-points) to 82 s (bands at 320 k-points) on 16 vCPUs (Intel Xeon), summing to 5.6 min.", "BoltzTraP2, band interpolation and Boltzmann transport (9 atoms, 7 bands, 370 irreducible k-points): 6 s on 4 vCPUs (AMD EPYC).", "Together these used 90 vCPU-minutes."]}}